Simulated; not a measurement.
{"formula": "Na2PtBr6", "space_group": "R-3", "property": "band gap", "method": {"name": "HSE06, without phonons or spin–orbit coupling, but for the values that name the coupling", "program": "dft", "known_error": "In our tests on nine compounds of Pd, Pt or Ir without moments, none an oxide, fluoride or chloride, HSE06 missed the measured gap by 0.3 eV on average, either way."}, "notes": ["The change that spin–orbit coupling makes to the gap is from HSE06 made self-consistent with it.", "Coordinates of k are in the reciprocal axes of the conventional cell."], "structure": {"cell": {"a": 7.016, "c": 17.403}, "sites": [["Na", "6c", 0, 0, 0.3078], ["Pt", "3a", 0, 0, 0], ["Br", "18f", 0.0451, 0.3084, 0.0834]], "relaxed_in": "r²SCAN+rVV10", "starting_structure": "a calculated one, made by putting other elements into a structure from the Materials Project or the Crystallography Open Database and relaxing it with the learned potential PET-OMat"}, "values": {"band_gap_eV": 2.61, "gap_type": "indirect", "valence_top_at": "Γ", "conduction_bottom_at": "zone-boundary point k = (0, 0.5, 1)", "least_direct_gap_eV": 2.8, "least_direct_gap_at": "zone-boundary point k = (0, 0.5, 1)", "band_gap_with_spin_orbit_eV": 2.52, "least_direct_gap_with_spin_orbit_eV": 2.74}, "ground_state": {"method": "r²SCAN+rVV10", "program": "dft", "energy_above_hull_meV_per_atom": 6, "band_gap_eV": 1.91, "band_gap_with_spin_orbit_eV": 1.83, "magnetic_order": "none"}, "notes_on_the_results": {"notes": ["The remaining notes are on the crystal's structure and ground state.", "The crystal lies 6 meV per atom above another structure of this formula, one built by analogy with a form of Na₂PtCl₆, in space group P2_1/c."]}, "run_times": {"this_property": ["HSE06 single point with band energies (9 atoms, 50 k-points, bands at 2 k-points): 18 s on 16 vCPUs (Intel Xeon).", "HSE06 single point (9 atoms, 16 k-points): 7 s on 16 vCPUs (Intel Xeon).", "HSE06+SOC single point (9 atoms, 16 k-points): 40 s on 16 vCPUs (Intel Xeon).", "Together these used 17 vCPU-minutes."]}}